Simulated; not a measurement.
{"formula": "Ti3MnFe4", "space_group": "P4/mmm", "property": "orbital make-up of the electronic states", "method": {"name": "r²SCAN, with Löwdin's projections of the states", "program": "our DFT code", "known_error": "In our tests on 61 crystals, our DFT code and VASP agreed within 0.05 eV on a centre and 1 point on a share nine times in ten, but another choice of orbitals often changes a share by 10 to 60% of itself, and typically moves a centre by 0.1 eV, or by 0.3 for an early metal's d and 0.7 for a metal's p."}, "notes": ["Our DFT code projects the states on free atoms' orbitals, made orthogonal by Löwdin's method, and our own script averages over energy, so counts and shares are approximate.", "A shell's centre is the mean energy of the middle 80% of its filled states, over all its element's atoms, and its marks are the means around their 10% and 90% points. Its count includes its share of the bonds, so a formally empty shell has one too.", "Energies are from the Fermi level, and states are counted down to −12 eV, or −17 for Ti 3d. A shell may have gaps between its marks, so its centre is a mean and needn't be a level. Weight in a distant band can pull a mark far out, and the centre too.", "Densities of states are of both spins, and are converged to about 5%, except beside narrow peaks and in dips. Those at the Fermi level are averaged over about 0.1 eV, so beside a steep edge they take in its tail.", "The rest of the states lies in shells that aren't named, such as most elements' outer s, or in no orbital, as between the atoms. Most metals' empty p shells aren't projected on, so their neighbours' counts and shares take in part of that weight.", "The remaining notes are on the crystal's structure and ground state.", "r²SCAN puts the magnetic metals Cr, Fe and Co too low in energy beside many of their compounds, so one that has been made can seem unstable, most of all where that element is among its competing phases.", "r²SCAN can give a metal moments that are too large, or that the real one lacks, and can choose the wrong order."], "caution": "The crystal's structure or ground state is in some doubt; see the notes after the results.", "values": {"filled_shells": {"Ti 3d": {"electrons_per_atom": 2.9, "centre_eV": -1.89, "lower_mark_eV": -3.7, "upper_mark_eV": -0.5}, "Mn 3d": {"electrons_per_atom": 5.8, "centre_eV": -2.13, "lower_mark_eV": -4.2, "upper_mark_eV": -0.7}, "Fe 3d": {"electrons_per_atom": 6.8, "centre_eV": -2.23, "lower_mark_eV": -3.8, "upper_mark_eV": -0.7}}, "states_at_the_fermi_level_per_eV_per_atom": 0.62, "mean_states_per_eV_per_atom_in_ranges_from_the_fermi_level": {"−1.5 to 0 eV": 1.3, "−0.3 to 0 eV": 0.63, "0 to 0.3 eV": 0.77, "0 to 1.5 eV": 0.8}, "shares_at_the_fermi_level_percent": {"Fe 3d": 46, "Ti 3d": 23, "Mn 3d": 13, "the rest": 18}, "states_at_the_fermi_level_per_eV_per_atom_of_its_element": {"Ti 3d": 0.37, "Mn 3d": 0.63, "Fe 3d": 0.58}}, "structure": {"cell": {"a": 3.083, "c": 11.391}, "sites": [["Ti", "1a", 0, 0, 0], ["Ti", "2g", 0, 0, 0.2565], ["Mn", "1b", 0, 0, 0.5], ["Fe", "2h", 0.5, 0.5, 0.1292], ["Fe", "2h", 0.5, 0.5, 0.3857]], "relaxed_in": "r²SCAN", "starting_structure": "a calculated one from the Alexandria database"}, "ground_state": {"method": "r²SCAN", "program": "our DFT code", "energy_above_hull_meV_per_atom": 108, "magnetic_order": "ferrimagnetic", "kind_of_order_is_decided_in_this_method": false}, "notes_on_the_results": {"notes": ["Within 1.5 eV of the Fermi level the density of states, per eV and atom and averaged over about 0.1 eV, is highest (1.79) at the lower end of that range. Within 1.5 eV of the Fermi level it is lowest (0.53) at +0.95 eV.", "The remaining notes are on the crystal's structure and ground state.", "The magnetic order is undecided, since the lowest states are too close to rank with confidence."]}, "run_times": {"this_property": ["Our DFT code, r²SCAN single point with density of states (8 atoms, 432 k-points, 2,646-point k-mesh for the density of states, spin-polarised): 32 s on 16 vCPUs (AMD EPYC)."]}}